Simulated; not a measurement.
{"formula": "Sc5HfSb6", "space_group": "C2/m", "property": "relaxed structure and formation energy", "method": {"name": "r²SCAN+rVV10", "program": "dft"}, "notes": ["A learned potential took the relaxation's first steps, and DFT finished it. No distortion of lower symmetry was looked for, except any that an order of spins or orbitals brings, so the crystal may be unstable against one.", "The values with spin–orbit coupling rest on a further run, with no atom moved. All the others leave it out.", "The hull is built from a list of measured and predicted phases of these elements, in the same method. Most of those were relaxed by a learned potential and then loosely by DFT, which in a few left the potential's cell as it was.", "In our tests the cohesive energies of 22 transition metals missed by 0.4 eV per atom on average, and a compound carries its elements' errors in proportion.", "The states at the Fermi level are averaged over about 0.1 eV.", "A label such as Sc1 counts that element's sites, in the structure's order.", "The formation energy is relative to hcp Sc (ferromagnetic in r²SCAN+rVV10, unlike the real metal; the moments lower that metal by about 40 meV per Sc atom), hcp Hf and rhombohedral Sb.", "Our list of phases has no other structure of this formula, so none was compared."], "structure": {"cell": {"a": 7.156, "b": 12.382, "c": 7.15, "beta": 109.51}, "sites": [["Sc", "2a", 0, 0, 0], ["Sc", "4g", 0, 0.3323, 0], ["Sc", "4h", 0, 0.1662, 0.5], ["Hf", "2d", 0, 0.5, 0.5], ["Sb", "4i", 0.2521, 0, 0.7497], ["Sb", "8j", 0.2486, 0.3342, 0.7487]], "relaxed_in": "r²SCAN+rVV10", "before_relaxation": {"source": "a calculated one from the Alexandria database", "space_group": "C2/m", "cell": {"a": 7.195, "b": 12.449, "c": 7.184, "beta": 109.52}, "sites": [["Sc", "2a", 0, 0, 0], ["Sc", "4g", 0, 0.3323, 0], ["Sc", "4h", 0, 0.1663, 0.5], ["Hf", "2d", 0, 0.5, 0.5], ["Sb", "4i", 0.2518, 0, 0.7497], ["Sb", "8j", 0.2488, 0.3341, 0.7489]]}}, "values": {"formation_energy_eV_per_atom": -1.039, "energy_above_hull_meV_per_atom": 11, "cohesive_energy_eV_per_atom": 4.75, "band_gap_eV": 0.0, "states_at_fermi_level_per_eV_per_atom": 0.24, "unenhanced_sommerfeld_coefficient_mJ_per_K2_per_mol_of_atoms": 0.56, "density_g_per_cm3": 6.31, "volume_Å3_per_atom": 24.88, "magnetic_order": "none", "formation_energy_with_spin_orbit_eV_per_atom": -1.04, "band_gap_with_spin_orbit_eV": 0.0, "states_at_fermi_level_with_spin_orbit_per_eV_per_atom": 0.24, "dimensions_of_bonding": 3, "is_polar": false, "nearest_neighbours_Å": {"Hf–Sb": 2.9, "Sc–Sb": 2.92}, "neighbours": {"Sc1": "6 Sb (4 at 2.92 and 2 at 2.93 Å) [octahedron]", "Sc2": "6 Sb (4 at 2.92 and 2 at 2.93 Å) [octahedron]", "Sc3": "6 Sb at 2.92 Å [octahedron]", "Hf": "6 Sb (4 at 2.90 and 2 at 2.91 Å) [octahedron]", "Sb1": "1 Hf at 2.91 Å and 5 Sc (4 at 2.92 and 1 at 2.93 Å)", "Sb2": "1 Hf at 2.90 Å and 5 Sc (4 at 2.92 and 1 at 2.93 Å)"}, "lowest_mixture_of_other_formulas": [{"formula": "ScSb", "space_group": "Fm-3m", "share_of_atoms": 0.833, "formation_energy_eV_per_atom": -1.13, "structure_is_from": "the Materials Project"}, {"formula": "HfSb", "space_group": "Cmcm", "share_of_atoms": 0.167, "formation_energy_eV_per_atom": -0.651, "structure_is_from": "the Materials Project"}], "energy_above_that_mixture_meV_per_atom": 11}, "notes_on_the_results": {"notes": ["No lower state came from starting with parallel spins."], "on_the_method": {"known_error": "On compounds with a large volume per atom in our tests, it missed measured formation enthalpies by 0.06 eV per atom and volumes by 1.7% on average. Its competing phases and elements may have used any of our builds. Put on one zero, their energies agreed within 0.13 meV per atom in nine of ten, but about one magnetic run in fifty ended in another state."}}, "run_times": {"relaxation_and_ground_state": ["The learned potential PET-MAD, first guess at the structure, which DFT may not use (12 atoms): 15 s on 4 vCPUs (AMD EPYC).", "r²SCAN+rVV10 single point (12 atoms, 36 k-points, spin-polarised): 27 s on 4 vCPUs (AMD EPYC).", "r²SCAN+rVV10 single point, 4 runs (12 atoms): from 8 s (5×5×5 k-mesh, light settings) to 21 s (288 k-points) on 16 vCPUs (AMD EPYC), summing to 58 s.", "r²SCAN+rVV10 relaxation (12 atoms, 135 k-points, 4 steps): 22 s on 16 vCPUs (AMD EPYC).", "r²SCAN+rVV10 single point with band energies (12 atoms, 180 k-points, bands at 241 k-points): 34 s on 16 vCPUs (AMD EPYC).", "r²SCAN+rVV10 single point with density of states (12 atoms, 4×4×4 k-mesh, 8×8×8 k-mesh for the density of states): 15 s on 16 vCPUs (AMD EPYC).", "r²SCAN+rVV10+SOC single point with density of states (12 atoms, 4×4×4 k-mesh, 8×8×8 k-mesh for the density of states): 46 s on 16 vCPUs (AMD EPYC).", "Together these used 49 vCPU-minutes."]}}